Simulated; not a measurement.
{"material": "Ir(111) on RuB₂(210) (ruthenium diboride structure)", "family": "metal films on borides", "design": {"metal": "Ir(111)", "substrate": "RuB2(210)"}, "interface": "Ir(111) on RuB₂(210) (ruthenium diboride structure)", "metal_structure": "fcc", "model": "A clean film on a clean face, at 0 K. It is strained to a common cell with at least six of its atoms to a layer, and never to a smaller one or a multiple of that, even where the two lattices match, so it usually meets the face at many different sites. The work of adhesion is the work to part them, or twice the metal's surface energy if that is less. The contact angle follows from it by the Young–Dupré equation.", "method": "r²SCAN+rVV10 with PAW at 450 eV, in the DFT code. The learned potential PET-MAD searched for the face's reconstruction and the film's placing, and DFT relaxed the lowest that it found, with the ceramic's lower half held and the film's outer layers rigid. There is no dipole correction. Each material's crystal and surface energy, and an insulator's band edges, were calculated once beforehand, and aren't among this design's timed runs.", "check_against_measurements": {"summary": "The work of adhesion was compared with published wetting, mostly read at second hand (Samsonov 1973, Passerone 2006 and 2007, and others). Nearly all is of liquid drops, whose works were divided by 0.78, the median ratio of the liquids' measured tensions to the calculated surface energies. On 18 pairs, changes were 1.21 J/m² off, against 1.36 for predicting none. All 18 were calculated to wet fully, though 13 were measured at over 90°, perhaps on oxidised faces. Each value is then twice the metal's surface energy, whatever the substrate. With one disputed pair, Cu on TiB₂, the method is no better than predicting no change. The height is unchecked. Those pairs are all on TiB₂, ZrB₂ and HfB₂, so the other borides are unchecked, as are films of Sb, Bi and compounds.", "properties": {"work of adhesion": {"bar": "missed, with an error in a change of 1.21 J/m² where at most 0.45 was allowed, and 55% of signs right where 80% were needed", "least_change_taken_as_resolved": "1.3 J/m²"}}}, "work_of_adhesion_J_per_m2": 4.03, "work_to_part_J_per_m2": 4.03, "work_to_part_before_sides_relax_J_per_m2": 5.4, "work_to_part_by_PET_MAD_J_per_m2": 3.56, "given_back_as_sides_relax_J_per_m2": {"film": 0.77, "ceramic": 0.6}, "contact_angle_degrees": 67, "metal_surface_energy_J_per_m2": 2.91, "ceramic_surface_energy_mean_of_both_faces_J_per_m2": 2.87, "first_layer_above_highest_ceramic_atom_angstrom": 1.39, "first_layer_to_nearest_ceramic_atom": {"Ir–B": {"least_angstrom": 2.04, "mean_angstrom": 2.32, "film_atoms": 12, "film_atoms_near_the_least": 8, "near_means_within_angstrom": 0.35}, "Ir–Ru": {"least_angstrom": 2.47, "mean_angstrom": 2.86, "film_atoms": 12, "film_atoms_near_the_least": 6, "near_means_within_angstrom": 0.35}}, "in_the_top_angstrom_of_a_cell_of_the_bare_face": "4 B and 2 Ru", "area_angstrom2": 78.3, "film_principal_strains": [0.0328, -0.0079], "angle_as_laid_between_film_shortest_in_plane_bond_and_face_shortest_repeat_degrees": 0.0, "k_mesh": [3, 3, 1], "crystals": ["RuB₂ is indexed in Pmmn, with a = 2.862 Å, b = 4.634 Å, c = 4.035 Å, as DFT relaxed it. It started from the Crystallography Open Database's entry 1510818, which PET-MAD relaxed first."], "structure_relaxed_by_PET_MAD": {"cell_angstrom": [[0.0, 8.07, 0.0], [-9.7, 0.0, 0.0], [0.0, 0.0, 27.05]], "elements": ["B", "B", "Ru", "Ru", "B", "B", "B", "B", "Ru", "Ru", "B", "B", "B", "B", "Ru", "Ru", "B", "B", "B", "B", "Ru", "Ru", "B", "B", "B", "B", "Ru", "Ru", "B", "B", "B", "B", "Ru", "Ru", "B", "B", "B", "B", "Ru", "Ru", "B", "B", "B", "B", "Ru", "Ru", "B", "B", "B", "B", "Ru", "Ru", "B", "B", "B", "B", "Ru", "Ru", "B", "B", "B", "B", "Ru", "Ru", "B", "B", "B", "B", "Ru", "Ru", "B", "B", "Ir", "Ir", "Ir", "Ir", "Ir", "Ir", "Ir", "Ir", "Ir", "Ir", "Ir", "Ir", "Ir", "Ir", "Ir", "Ir", "Ir", "Ir", "Ir", "Ir", "Ir", "Ir", "Ir", "Ir", "Ir", "Ir", "Ir", "Ir", "Ir", "Ir", "Ir", "Ir", "Ir", "Ir", "Ir", "Ir", "Ir", "Ir", "Ir", "Ir", "Ir", "Ir", "Ir", "Ir", "Ir", "Ir", "Ir", "Ir"], "positions_angstrom": [[-7.988, 1.5, 5.5], [-7.988, 5.534, 5.5], [-8.776, 3.485, 5.869], [-8.776, 7.52, 5.869], [-9.63, 1.512, 5.984], [-9.63, 5.547, 5.984], [-5.334, 2.608, 6.213], [-5.334, 6.643, 6.213], [-6.236, 0.641, 6.396], [-6.236, 4.676, 6.396], [-7.038, 2.615, 6.495], [-7.038, 6.65, 6.495], [-2.745, 1.476, 6.889], [-2.745, 5.511, 6.889], [-3.625, 3.441, 7.104], [-3.625, 7.476, 7.104], [-4.446, 1.464, 7.191], [-4.446, 5.499, 7.191], [-0.1, 2.601, 7.428], [-0.1, 6.636, 7.428], [-1.004, 0.619, 7.597], [-1.004, 4.654, 7.597], [-1.827, 2.602, 7.948], [-1.827, 6.637, 7.948], [-7.137, 1.472, 8.132], [-7.137, 5.507, 8.132], [-7.993, 3.432, 8.489], [-7.993, 7.467, 8.489], [-8.879, 1.478, 8.654], [-8.879, 5.513, 8.654], [-4.507, 2.572, 8.816], [-4.507, 6.607, 8.816], [-5.375, 0.616, 9.084], [-5.375, 4.651, 9.084], [-6.242, 2.572, 9.351], [-6.242, 6.607, 9.351], [-1.871, 1.463, 9.499], [-1.871, 5.498, 9.499], [-2.724, 3.414, 9.845], [-2.749, 7.45, 9.8], [-3.611, 1.46, 10.071], [-3.618, 5.483, 10.076], [-8.913, 2.553, 10.212], [-8.921, 6.598, 10.177], [-0.12, 0.598, 10.391], [-0.127, 4.635, 10.328], [-0.965, 2.555, 10.742], [-0.972, 6.591, 10.696], [-6.241, 1.445, 10.891], [-6.232, 5.491, 10.927], [-7.098, 3.407, 11.153], [-7.122, 7.46, 11.186], [-8.007, 1.448, 11.444], [-7.991, 5.48, 11.355], [-3.632, 2.532, 11.641], [-3.64, 6.558, 11.604], [-4.486, 0.555, 11.812], [-4.494, 4.574, 11.84], [-5.395, 2.515, 12.162], [-5.369, 6.579, 12.168], [-1.019, 1.435, 12.271], [-1.074, 5.462, 12.188], [-1.864, 3.405, 12.544], [-1.875, 7.445, 12.43], [-2.762, 1.429, 12.884], [-2.779, 5.487, 12.867], [-7.798, 2.401, 13.036], [-8.03, 6.518, 12.876], [-9.028, 0.469, 13.046], [-9.017, 4.55, 12.876], [0.063, 2.549, 13.394], [-0.13, 6.448, 13.425], [-15.382, 7.077, 14.113], [-17.15, 8.696, 15.025], [-10.767, 7.368, 15.029], [-13.225, 8.654, 14.647], [-15.405, 10.288, 14.153], [-17.882, 11.262, 14.974], [-10.795, 9.966, 14.954], [-13.108, 11.375, 14.943], [-15.473, 4.654, 14.891], [-17.847, 6.102, 14.905], [-10.697, 4.636, 14.991], [-13.088, 5.97, 14.853], [-14.775, 6.007, 17.157], [-17.209, 7.325, 17.186], [-9.927, 6.008, 17.174], [-12.413, 7.347, 17.148], [-14.797, 8.691, 17.151], [-17.205, 10.045, 17.22], [-9.945, 8.699, 17.154], [-12.417, 10.033, 17.154], [-14.765, 11.372, 17.144], [-17.151, 4.658, 17.147], [-9.925, 11.372, 17.174], [-12.366, 4.668, 17.155], [-13.959, 4.655, 19.336], [-16.384, 6.0, 19.336], [-9.108, 4.655, 19.336], [-11.534, 6.0, 19.336], [-13.959, 7.345, 19.336], [-16.384, 8.69, 19.336], [-9.108, 7.345, 19.336], [-11.534, 8.69, 19.336], [-13.959, 10.035, 19.336], [-16.384, 11.38, 19.336], [-9.108, 10.035, 19.336], [-11.534, 11.38, 19.336], [-15.575, 7.345, 21.55], [-18.0, 8.69, 21.55], [-10.725, 7.345, 21.55], [-13.15, 8.69, 21.55], [-15.575, 10.035, 21.55], [-18.0, 11.38, 21.55], [-10.725, 10.035, 21.55], [-13.15, 11.38, 21.55], [-15.575, 4.655, 21.55], [-18.0, 6.0, 21.55], [-10.725, 4.655, 21.55], [-13.15, 6.0, 21.55]]}, "structure_relaxed_by_DFT": {"cell_angstrom": [[0.0, 8.07, 0.0], [-9.7, 0.0, 0.0], [0.0, 0.0, 27.05]], "elements": ["B", "B", "Ru", "Ru", "B", "B", "B", "B", "Ru", "Ru", "B", "B", "B", "B", "Ru", "Ru", "B", "B", "B", "B", "Ru", "Ru", "B", "B", "B", "B", "Ru", "Ru", "B", "B", "B", "B", "Ru", "Ru", "B", "B", "B", "B", "Ru", "Ru", "B", "B", "B", "B", "Ru", "Ru", "B", "B", "B", "B", "Ru", "Ru", "B", "B", "B", "B", "Ru", "Ru", "B", "B", "B", "B", "Ru", "Ru", "B", "B", "B", "B", "Ru", "Ru", "B", "B", "Ir", "Ir", "Ir", "Ir", "Ir", "Ir", "Ir", "Ir", "Ir", "Ir", "Ir", "Ir", "Ir", "Ir", "Ir", "Ir", "Ir", "Ir", "Ir", "Ir", "Ir", "Ir", "Ir", "Ir", "Ir", "Ir", "Ir", "Ir", "Ir", "Ir", "Ir", "Ir", "Ir", "Ir", "Ir", "Ir", "Ir", "Ir", "Ir", "Ir", "Ir", "Ir", "Ir", "Ir", "Ir", "Ir", "Ir", "Ir"], "positions_angstrom": [[-7.988, 1.5, 5.5], [-7.988, 5.534, 5.5], [-8.776, 3.485, 5.869], [-8.776, 7.52, 5.869], [-9.63, 1.512, 5.984], [-9.63, 5.547, 5.984], [-5.334, 2.608, 6.213], [-5.334, 6.643, 6.213], [-6.236, 0.641, 6.396], [-6.236, 4.676, 6.396], [-7.038, 2.615, 6.495], [-7.038, 6.65, 6.495], [-2.745, 1.476, 6.889], [-2.745, 5.511, 6.889], [-3.625, 3.441, 7.104], [-3.625, 7.476, 7.104], [-4.446, 1.464, 7.191], [-4.446, 5.499, 7.191], [-0.1, 2.601, 7.428], [-0.1, 6.636, 7.428], [-1.004, 0.619, 7.597], [-1.004, 4.654, 7.597], [-1.827, 2.602, 7.948], [-1.827, 6.637, 7.948], [-7.137, 1.472, 8.132], [-7.137, 5.507, 8.132], [-7.993, 3.432, 8.489], [-7.993, 7.467, 8.489], [-8.879, 1.478, 8.654], [-8.879, 5.513, 8.654], [-4.507, 2.572, 8.816], [-4.507, 6.607, 8.816], [-5.375, 0.616, 9.084], [-5.375, 4.651, 9.084], [-6.242, 2.572, 9.351], [-6.242, 6.607, 9.351], [-1.871, 1.463, 9.499], [-1.871, 5.498, 9.499], [-2.73, 3.422, 9.831], [-2.749, 7.46, 9.79], [-3.615, 1.475, 10.082], [-3.621, 5.493, 10.071], [-8.91, 2.558, 10.212], [-8.92, 6.604, 10.184], [-0.132, 0.614, 10.38], [-0.125, 4.645, 10.337], [-0.964, 2.566, 10.722], [-0.968, 6.609, 10.69], [-6.221, 1.466, 10.895], [-6.22, 5.507, 10.923], [-7.074, 3.435, 11.148], [-7.111, 7.486, 11.16], [-7.99, 1.476, 11.42], [-7.968, 5.505, 11.348], [-3.663, 2.553, 11.668], [-3.667, 6.586, 11.603], [-4.468, 0.568, 11.825], [-4.488, 4.587, 11.833], [-5.44, 2.519, 12.277], [-5.387, 6.597, 12.249], [-1.046, 1.459, 12.276], [-1.064, 5.479, 12.184], [-1.856, 3.454, 12.525], [-1.891, 7.457, 12.428], [-2.771, 1.481, 12.916], [-2.787, 5.51, 12.837], [-7.618, 2.353, 13.036], [-7.91, 6.549, 12.898], [-9.032, 0.486, 12.97], [-8.99, 4.566, 12.855], [0.128, 2.575, 13.317], [-0.081, 6.454, 13.38], [-15.403, 7.121, 14.198], [-17.35, 8.646, 15.014], [-10.689, 7.357, 14.976], [-13.142, 8.638, 14.694], [-15.425, 10.164, 14.289], [-17.857, 11.267, 14.903], [-10.71, 9.956, 14.866], [-13.065, 11.345, 14.867], [-15.393, 4.622, 14.83], [-17.816, 6.014, 14.893], [-10.646, 4.629, 14.938], [-13.029, 5.98, 14.802], [-14.724, 5.999, 17.047], [-17.16, 7.294, 17.14], [-9.86, 5.971, 17.106], [-12.33, 7.325, 17.081], [-14.709, 8.678, 17.057], [-17.146, 10.04, 17.157], [-9.834, 8.695, 17.071], [-12.327, 10.024, 17.074], [-14.709, 11.351, 17.034], [-17.067, 4.63, 17.08], [-9.873, 11.363, 17.107], [-12.296, 4.642, 17.071], [-13.885, 4.638, 19.248], [-16.31, 5.983, 19.248], [-9.035, 4.638, 19.248], [-11.46, 5.983, 19.248], [-13.885, 7.328, 19.248], [-16.31, 8.673, 19.248], [-9.035, 7.328, 19.248], [-11.46, 8.673, 19.248], [-13.885, 10.018, 19.248], [-16.31, 11.363, 19.248], [-9.035, 10.018, 19.248], [-11.46, 11.363, 19.248], [-15.502, 7.328, 21.462], [-17.927, 8.673, 21.462], [-10.652, 7.328, 21.462], [-13.077, 8.673, 21.462], [-15.502, 10.018, 21.462], [-17.927, 11.363, 21.462], [-10.652, 10.018, 21.462], [-13.077, 11.363, 21.462], [-15.502, 4.638, 21.462], [-17.927, 5.983, 21.462], [-10.652, 4.638, 21.462], [-13.077, 5.983, 21.462]]}, "run_times": ["search of a film's placings with PET-MAD (120 atoms): 123 s on 16 vCPUs (AMD EPYC).", "r²SCAN+rVV10 relaxation of a slab, 5 runs (48 to 120 atoms): 21 to 921 s each on 16 vCPUs (AMD EPYC, Intel Xeon)."]}